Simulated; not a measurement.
{"formula": "MgCd4O5", "space_group": "I4/m", "property": "band gap", "method": {"name": "HSE06, without phonons or spin–orbit coupling, but for the values that name the coupling", "program": "dft", "known_error": "In our tests on 31 oxides and halides of Zn, Cd, Ga, In, Ge, Sn or Sb, HSE06's gap was nearly always narrower than the measured one, by 0.55 eV on average."}, "notes": ["HSE06's band edges were sought on its k-mesh, at points where the ground state's bands lie at or near their edges, and where its own levels pointed to a narrower gap. So a place that symmetry doesn't fix is usually taken from those bands, and is only rough.", "Coordinates of k are in the reciprocal axes of the conventional cell."], "values": {"band_gap_eV": 1.33, "gap_type": "indirect", "valence_top_at": "near k = (0.52, 0.44, 0.44)", "conduction_bottom_at": "Γ", "least_direct_gap_eV": 2.59, "least_direct_gap_at": "near k = (0.02, 0.07, 0)", "band_gap_with_spin_orbit_eV": 1.33}, "structure": {"cell": {"a": 7.316, "c": 4.623}, "sites": [["Mg", "2a", 0, 0, 0], ["Cd", "8h", 0.2016, 0.4023, 0], ["O", "2b", 0, 0, 0.5], ["O", "8h", 0.0878, 0.7193, 0]], "relaxed_in": "r²SCAN", "starting_structure": "a calculated one from the Alexandria database"}, "ground_state": {"method": "r²SCAN", "program": "dft", "energy_above_hull_meV_per_atom": 45, "band_gap_eV": 0.54, "magnetic_order": "none"}, "notes_on_the_results": {"notes": ["Spin–orbit coupling doesn't change the gap in r²SCAN on this structure, and so is taken not to change HSE06's."]}, "run_times": {"this_property": ["HSE06 single point with band energies (10 atoms, 6×6×6 k-mesh, bands at 4 k-points): 29 s on 16 vCPUs (AMD EPYC).", "r²SCAN+SOC single point with band energies (10 atoms, 160 k-points, with a search for the band edges over many further k-points): 11 s on 16 vCPUs (AMD EPYC).", "Together these used 11 vCPU-minutes.", "Of these, the runs added for a study of the band edges with spin–orbit coupling (methods run: r²SCAN+SOC) used 2.9 vCPU-minutes.", "A calculation may also rest on runs that weren't added for it."]}}